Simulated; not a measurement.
{"formula": "Cu8SiS6", "space_group": "Pmn2_1", "property": "relaxed structure and formation energy", "method": {"name": "r²SCAN", "program": "dft", "known_error": "On compounds other than oxides and halides in our tests, it missed measured formation enthalpies by 0.06 eV per atom and volumes by 1.6% on average. Its competing phases and elements may have used any of our builds. Put on one zero, their energies agreed within 0.13 meV per atom in nine of ten, but about one magnetic run in fifty ended in another state."}, "notes": ["A learned potential took the relaxation's first steps, and DFT finished it. No distortion of lower symmetry was looked for, except any that an order of spins or orbitals brings, so the crystal may be unstable against one.", "The hull is built from a list of measured and predicted phases of these elements, in the same method. Most of those were relaxed by a learned potential and then loosely by DFT, which in a few left the potential's cell as it was.", "In our tests the cohesive energies of 22 transition metals missed by 0.4 eV per atom on average, and a compound carries its elements' errors in proportion.", "A label such as Cu1 counts that element's sites, in the structure's order.", "The formation energy is relative to fcc Cu, diamond Si and orthorhombic S₈.", "Our list of phases has no other structure of this formula, so none was compared.", "r²SCAN puts Cu's and Ag's filled d levels too high, so such a compound's gap is typically 0.6 to 1.1 eV too narrow, and can close."], "structure": {"cell": {"a": 6.986, "b": 6.867, "c": 9.635}, "sites": [["Cu", "2a", 0, 0.1024, 0], ["Cu", "2a", 0, 0.2361, 0.4496], ["Cu", "4b", 0.2069, 0.0246, 0.2261], ["Cu", "4b", 0.2084, 0.614, 0.8234], ["Cu", "4b", 0.2099, 0.6523, 0.1215], ["Si", "2a", 0, 0.7513, 0.4783], ["S", "2a", 0, 0.2813, 0.2159], ["S", "2a", 0, 0.5067, 0.6147], ["S", "2a", 0, 0.7691, 0.9703], ["S", "2a", 0, 0.9954, 0.6099], ["S", "4b", 0.2463, 0.2541, 0.8596]], "relaxed_in": "r²SCAN", "before_relaxation": {"source": "a calculated one from the Materials Project", "space_group": "Pmn2_1", "cell": {"a": 7.006, "b": 6.892, "c": 9.67}, "sites": [["Cu", "2a", 0, 0.1042, 0], ["Cu", "2a", 0, 0.2267, 0.4455], ["Cu", "4b", 0.2027, 0.0248, 0.228], ["Cu", "4b", 0.2074, 0.6115, 0.8225], ["Cu", "4b", 0.2091, 0.6543, 0.1208], ["Si", "2a", 0, 0.7511, 0.479], ["S", "2a", 0, 0.2872, 0.2129], ["S", "2a", 0, 0.5044, 0.6139], ["S", "2a", 0, 0.7711, 0.9685], ["S", "2a", 0, 0.9944, 0.6121], ["S", "4b", 0.2454, 0.2544, 0.8601]]}}, "values": {"formation_energy_eV_per_atom": -0.327, "energy_above_hull_meV_per_atom": 48, "cohesive_energy_eV_per_atom": 3.9, "band_gap_eV": 1.14, "gap_is_direct": true, "least_direct_gap_eV": 1.14, "density_g_per_cm3": 5.24, "volume_Å3_per_atom": 15.41, "magnetic_order": "none", "dimensions_of_bonding": 3, "is_polar": true, "nearest_neighbours_Å": {"Si–S": 2.1, "Cu–S": 2.22}, "neighbours": {"Cu1": "4 S (1 at 2.31 and 3 at 2.42 Å) and 2 Cu at 2.67 Å [CuS₄, with angles of 90, 105, 111 and 128°]", "Cu2": "3 S (1 at 2.26, 1 at 2.27 and 1 at 2.45 Å) and 4 Cu (2 at 2.59 and 2 at 2.73 Å)", "Cu3": "3 S (1 at 2.28, 1 at 2.33 and 1 at 2.34 Å) and 5 Cu at 2.67 to 2.97 Å", "Cu4": "4 S at 2.29 to 2.59 Å and 5 Cu at 2.59 to 2.91 Å", "Cu5": "5 S (3 at 2.22 to 2.40 and 2 at 3.08 to 3.16 Å) and 5 Cu at 2.73 to 2.93 Å [1 more S at 3.73 Å]", "Si": "4 S (1 at 2.10, 2 at 2.11 and 1 at 2.13 Å) [SiS₄ tetrahedron, angles 105 to 114°]", "S1": "8 Cu (6 at 2.27 to 2.42 and 2 at 3.08 Å)", "S2": "1 Si at 2.13 Å and 5 Cu (2 at 2.30, 1 at 2.45 and 2 at 2.59 Å)", "S3": "5 Cu (2 at 2.22, 2 at 2.29 and 1 at 2.31 Å)", "S4": "1 Si at 2.10 Å and 3 Cu (1 at 2.26 and 2 at 2.34 Å)", "S5": "1 Si at 2.11 Å and 4 Cu at 2.33 to 2.51 Å"}, "shortest_distances_of_other_pairs_Å": {"Cu–Si": 3.34}, "lowest_mixture_of_other_formulas": [{"formula": "Cu3SiS4", "space_group": "I-42m", "share_of_atoms": 0.533, "formation_energy_eV_per_atom": -0.536, "structure_is_from": "Alexandria"}, {"formula": "Cu3S2", "space_group": "P-42_1m", "share_of_atoms": 0.333, "formation_energy_eV_per_atom": -0.267, "structure_is_by_analogy": true}, {"formula": "Cu", "share_of_atoms": 0.133}], "energy_above_that_mixture_meV_per_atom": 48}, "measured": ["Measured on Cu8SiS6 (phase matching PDF 00-039-1198, Pmn21): band gap 1.84 eV (film, photoluminescence).", "Measured: density 5.2 g/cm³ (theoretical density from X-ray cell)."], "notes_on_the_results": {"notes": ["Through its 3 to 5 S, each Cu shares a face with 0 to 1 Cu, edges with 0 to 4 Cu, and corners with 11 to 17 Cu (Cu–S–Cu 67 to 163°) and 2 to 3 Si. Through its 4 S, Si shares corners with 18 Cu.", "The relaxed crystal is itself among the listed phases, one from the Materials Project, and the Materials Project or the COD lists a sample in its space group.", "No moments survive from a start with parallel spins.", "The band gap is direct, at Γ."]}, "run_times": {"relaxation_and_ground_state": ["The learned potential PET-MAD, first guess at the structure, which DFT may not use (30 atoms): 9 s on 4 vCPUs (Intel Xeon).", "r²SCAN single point (30 atoms, 24 k-points, spin-polarised): 64 s on 4 vCPUs (AMD EPYC).", "r²SCAN single point (30 atoms, 96 k-points): 29 s on 16 vCPUs (AMD EPYC).", "r²SCAN relaxation (30 atoms, 24 k-points, 7 steps): 31 s on 16 vCPUs (AMD EPYC).", "r²SCAN single point with band energies (30 atoms, 24 k-points, bands at 57 k-points): 40 s on 16 vCPUs (AMD EPYC).", "r²SCAN single point with band energies (30 atoms, 24 k-points, bands at 4 k-points): 39 s on 4 vCPUs (AMD EPYC).", "Together these used 34 vCPU-minutes."]}}